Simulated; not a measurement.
{"formula": "MgAl2I8", "space_group": "C2/m", "property": "relaxed structure and formation energy", "method": {"name": "r²SCAN+rVV10", "program": "our DFT code", "known_error": "On crystals of molecules or chains in our tests, it missed measured formation enthalpies by 0.07 eV per atom and volumes by 3% on average. Its competing phases and elements may have used any of our builds. Put on one zero, their energies agreed within 0.13 meV per atom in nine of ten, but about one magnetic run in fifty ended in another state."}, "notes": ["A learned potential took the relaxation's first steps, and DFT finished it. No distortion of lower symmetry was looked for, except any that an order of spins or orbitals brings, so the crystal may be unstable against one.", "The values with spin–orbit coupling rest on a further run, with no atom moved. All the others leave it out. In our tests on six compounds, our DFT code and VASP differed by 0.01 eV per atom on average in the coupling's effect on the formation energy.", "The hull is built from a list of measured and predicted phases of these elements, in the same method. Most of those were relaxed by a learned potential and then loosely by DFT, which in a few left the potential's cell as it was.", "A label such as I1 counts that element's sites, in the structure's order.", "The formation energy is relative to hcp Mg, fcc Al and solid I₂.", "The gap of a halide in r²SCAN+rVV10 is typically 25 to 35% too narrow, by our tests.", "With spin–orbit coupling a gap in r²SCAN+rVV10 is usually too narrow, so it needn't be nearer the real one than the gap without."], "caution": "Some of these results are doubtful; see the notes after them.", "structure": {"cell": {"a": 14.535, "b": 8.722, "c": 6.847, "beta": 91.97}, "sites": [["Mg", "2a", 0, 0, 0], ["Al", "4i", 0.1741, 0, 0.6216], ["I", "4i", 0.1739, 0, 0.2482], ["I", "4i", 0.3391, 0, 0.7378], ["I", "8j", 0.0843, 0.2297, 0.7571]], "relaxed_in": "r²SCAN+rVV10", "before_relaxation": {"source": "a calculated one from the Alexandria database", "space_group": "C2/m", "cell": {"a": 13.405, "b": 11.462, "c": 6.967, "beta": 94.46}, "sites": [["Mg", "2a", 0, 0, 0], ["Al", "4i", 0.196, 0, 0.6486], ["I", "4i", 0.1904, 0, 0.2776], ["I", "4i", 0.3772, 0, 0.7715], ["I", "8j", 0.0979, 0.176, 0.7768]]}}, "values": {"formation_energy_eV_per_atom": -0.872, "energy_above_hull_meV_per_atom": 7, "cohesive_energy_eV_per_atom": 2.77, "band_gap_eV": 3.23, "gap_is_direct": false, "least_direct_gap_eV": 3.3, "density_g_per_cm3": 4.19, "volume_Å3_per_atom": 39.43, "magnetic_order": "none", "formation_energy_with_spin_orbit_eV_per_atom": -0.854, "band_gap_with_spin_orbit_eV": 3.01, "least_direct_gap_with_spin_orbit_eV": 3.09, "dimensions_of_bonding": 1, "is_polar": false, "nearest_neighbours_Å": {"Al–I": 2.5, "Mg–I": 2.9}, "neighbours": {"Mg": "6 I (4 at 2.90 and 2 at 3.00 Å) [MgI₆ octahedron]", "Al": "4 I (1 at 2.50, 1 at 2.56 and 2 at 2.58 Å) [AlI₄ tetrahedron, angles 102 to 112°]", "I1": "1 Al at 2.56 Å and 1 Mg at 3.00 Å", "I2": "1 Al at 2.50 Å", "I3": "1 Al at 2.58 Å and 1 Mg at 2.90 Å"}, "shortest_distances_of_other_pairs_Å": {"Mg–Al": 3.68}, "lowest_mixture_of_other_formulas": [{"formula": "AlI3", "space_group": "P2_1/c", "share_of_atoms": 0.727, "formation_energy_eV_per_atom": -0.735, "structure_is_from": "the Materials Project"}, {"formula": "MgI2", "space_group": "P-3m1", "share_of_atoms": 0.273, "formation_energy_eV_per_atom": -1.223, "structure_is_from": "the Materials Project"}], "energy_above_that_mixture_meV_per_atom": -4}, "notes_on_the_results": {"notes": ["The crystal's relaxation moved far from the starting structure.", "Through its 6 I, Mg shares edges with 2 Al, and corners with 2 Al. Through its 4 I, Al shares an edge with 1 Mg, and a corner with 1 Mg.", "The strongest bonds, judged by their lengths, form chains, and the shortest contact between those is I–I at 4.23 Å.", "The crystal lies 7 meV per atom above another structure of this formula, one built by analogy with a form of MgAl₂Cl₈, in space group C2/c. That structure has a formation energy of −0.879 eV per atom and 39.0 Å³ per atom, and is listed with 22 atoms in its primitive cell. On its own mesh of k-points, that structure's gap is 3.5 eV in r²SCAN+rVV10.", "No moments survive from a start with parallel spins.", "The band gap is indirect, from a point near k = (0.44, 0, 0.08) to a point near k = (0.02, 0, 0.42). The least direct gap lies at a point near k = (0.03, 0, 0.42). Here k is in the reciprocal axes of the conventional cell."]}, "run_times": {"relaxation_and_ground_state": ["The learned potential PET-MAD, first guess at the structure, which DFT may not use (11 atoms): 13 s on 4 vCPUs (AMD EPYC).", "Our DFT code, r²SCAN+rVV10 single point, 2 runs (11 atoms): 7 s (18 k-points) and 23 s (24 k-points, spin-polarised) on 4 vCPUs (Intel Xeon).", "Our DFT code, r²SCAN+rVV10 relaxation, 3 runs (11 atoms): from 4 s (24 k-points, 2 steps) to 18 s (90 k-points, 2 steps) on 16 vCPUs, summing to 39 s.", "Our DFT code, r²SCAN+rVV10 single point with band energies, 2 runs (11 atoms, 24 k-points): 11 s (bands at 30 k-points) and 14 s (bands at 67 k-points) on 16 vCPUs (Intel Xeon).", "Our DFT code, r²SCAN+rVV10 single point with band energies (11 atoms, 24 k-points, bands at 16 k-points): 13 s on 4 vCPUs (Intel Xeon).", "Our DFT code, r²SCAN+rVV10+SOC single point with band energies, 2 runs (11 atoms, 18 k-points): 13 s (with a search for the band edges over many further k-points) and 22 s (bands at 11 k-points) on 16 vCPUs (Intel Xeon).", "Together these used 30 vCPU-minutes."]}}